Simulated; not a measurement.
{"formula": "SnAs4Se7", "space_group": "P-3m1", "property": "electric field gradients and quadrupole couplings", "method": {"name": "r²SCAN+rVV10", "program": "dft", "known_error": "In our tests on 74 crystals, 83 quadrupole couplings of various elements lay typically 10% from the measured ones, and within 25% four times in five, though small ones can be far off."}, "notes": ["The gradients are for atoms at rest. Vzz is the tensor's principal value of largest size. A coupling is the size of eQVzz/h, for the isotope's tabulated quadrupole moment Q (Stone, IAEA, INDC(NDS)-0833, 2021). A site's number counts its element's sites in the structure's order.", "Spin–orbit coupling is left out, which can move the gradients at and beside Sn. In our tests it moved some heavy elements' by next to nothing, and Bi's in Bi₂Se₃ by over half."], "caution": "The crystal's structure or ground state is in some doubt; see the notes after the results.", "structure": {"cell": {"a": 3.837, "c": 22.207}, "sites": [["Sn", "1a", 0, 0, 0], ["As", "2d", "1/3", "2/3", 0.1644], ["As", "2d", "1/3", "2/3", 0.4222], ["Se", "1b", 0, 0, 0.5], ["Se", "2c", 0, 0, 0.2275], ["Se", "2d", "1/3", "2/3", 0.6422], ["Se", "2d", "1/3", "2/3", 0.9148]], "relaxed_in": "r²SCAN+rVV10", "starting_structure": "a calculated one from the Alexandria database"}, "values": {"sites": {"Sn": {"Vzz_1e21_V_per_m2": -1.27, "asymmetry": 0.0}, "As1": {"Vzz_1e21_V_per_m2": -1.05, "asymmetry": 0.0, "Vzz_axis": "along c", "isotope": "75As", "quadrupole_coupling_size_MHz": 7.89, "highest_NQR_line_MHz": 3.94}, "As2": {"Vzz_1e21_V_per_m2": -0.51, "asymmetry": 0.0, "Vzz_axis": "along c", "isotope": "75As", "quadrupole_coupling_size_MHz": 3.84, "highest_NQR_line_MHz": 1.92}, "Se1": {"Vzz_1e21_V_per_m2": 7.1, "asymmetry": 0.0}, "Se2": {"Vzz_1e21_V_per_m2": -8.58, "asymmetry": 0.0}, "Se3": {"Vzz_1e21_V_per_m2": -7.39, "asymmetry": 0.0}, "Se4": {"Vzz_1e21_V_per_m2": 10.6, "asymmetry": 0.0}}}, "ground_state": {"method": "r²SCAN+rVV10", "program": "dft", "energy_above_hull_meV_per_atom": 66, "magnetic_order": "none"}, "notes_on_the_results": {"notes": ["By Löwdin's projections, As1's p orbital along the axis of Vzz holds 0.92 electrons, and the two across it 0.91 each on average; As2's p orbital along the axis of Vzz holds 0.91 electrons, and the two across it 0.91 each on average. These counts move charge from anions to cations, so they compare only between sites with like neighbours, and to about 0.03 electron. In our tests an imbalance of under 0.2 electron followed the gradient poorly.", "The remaining notes are on the crystal's structure and ground state.", "In r²SCAN+rVV10, a gap as narrow as this crystal's is often half the real one, or less."]}, "run_times": {"this_property": ["r²SCAN+rVV10 single point with electric field gradients (12 atoms, 200 k-points): 23 s on 4 vCPUs (AMD EPYC).", "r²SCAN+rVV10 single point (12 atoms, 200 k-points): 29 s on 4 vCPUs (AMD EPYC).", "Together these used 3.5 vCPU-minutes."]}}